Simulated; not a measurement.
{"formula": "Ba2AlTaO6", "space_group": "Fm-3m", "property": "effective masses", "method": {"name": "r²SCAN without spin–orbit coupling or phonons, as the bare bands' conductivity masses, averaged over each edge's carriers at 300 K", "program": "The DFT code and BoltzTraP2 26.3.1", "known_error": "In our tests against HSE06 with spin–orbit coupling, r²SCAN's mean masses were 8% off for the electrons of 12 semiconductors and 13% off for the holes of nine, which were mostly too light."}, "notes": ["The distance to the next band is the least at one k-point, among the states within 0.1 eV of the edge.", "Spin–orbit coupling on its heavy atoms can change the masses markedly.", "The remaining notes are on the crystal's structure and ground state.", "In a wide-gap oxide of Ti, V, Nb, Ta, Mo or W, the gap in r²SCAN is typically 0 to 15% below the measured edge of absorption, by our tests.", "With spin–orbit coupling a gap in r²SCAN is usually too narrow, so it needn't be nearer the real one than the gap without."], "values": {"electron_mass_mₑ": 1.1, "electron_density_of_states_mass_mₑ": 3.6, "effective_density_of_conduction_states_at_300_K_per_cm3": 1.7e+20, "conduction_bottom_at": "Γ", "distance_to_the_next_conduction_band_eV": 0.0, "hole_mass_mₑ": 2.0, "hole_density_of_states_mass_mₑ": 6.7, "effective_density_of_valence_states_at_300_K_per_cm3": 4.3e+20, "valence_top_at": "Γ", "distance_to_the_next_valence_band_eV": 0.0}, "structure": {"cell": {"a": 7.974}, "sites": [["Ba", "8c", 0.25, 0.25, 0.25], ["Al", "4a", 0, 0, 0], ["Ta", "4b", 0.5, 0.5, 0.5], ["O", "24e", 0.2479, 0, 0]], "relaxed_in": "r²SCAN", "starting_structure": "a calculated one from the Alexandria database"}, "ground_state": {"method": "r²SCAN", "program": "dft", "energy_above_hull_meV_per_atom": 0, "magnetic_order": "none"}, "notes_on_the_results": {"notes": ["Three bands meet at the conduction bottom.", "Three bands meet at the valence top."]}, "run_times": {"this_property": ["r²SCAN single point with band energies, 3 runs (10 atoms, 4×4×4 k-mesh): from 8 s (bands at 22 k-points) to 25 s (bands at 117 k-points) on 4 vCPUs (AMD EPYC), summing to 45 s.", "r²SCAN single point with band energies, 3 runs (10 atoms, 4×4×4 k-mesh): from 9 s (bands at 224 k-points) to 16 s (bands at 320 k-points) on 16 vCPUs (AMD EPYC), summing to 35 s.", "BoltzTraP2, band interpolation and Boltzmann transport (10 atoms, 9 bands, 395 irreducible k-points): 16 s on 4 vCPUs (Intel Xeon).", "Together these used 13 vCPU-minutes."]}}